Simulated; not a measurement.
{"formula": "Ba2CaSn2Sb4", "space_group": "C2/m", "property": "orbital make-up of the electronic states", "method": {"name": "r²SCAN+rVV10, with Löwdin's projections of the states", "program": "our DFT code", "known_error": "In our tests on 61 crystals, our DFT code and VASP agreed within 0.05 eV on a centre and 1 point on a share nine times in ten, but another choice of orbitals often changes a share by 10 to 60% of itself, and typically moves a centre by 0.1 eV, or by 0.3 for an early metal's d and 0.7 for a metal's p."}, "notes": ["Our DFT code projects the states on free atoms' orbitals, made orthogonal by Löwdin's method, and our own script averages over energy, so counts and shares are approximate.", "A shell's centre is the mean energy of the middle 80% of its filled states, over all its element's atoms, and its marks are the means around their 10% and 90% points. Its count includes its share of the bonds, so a formally empty shell has one too.", "Energies are from the Fermi level, and states are counted down to −17 eV. A shell may have gaps between its marks, so its centre is a mean and needn't be a level. Weight in a distant band can pull a mark far out, and the centre too.", "Densities of states are of both spins, and are converged to about 5%, except beside narrow peaks and in dips. Those at the Fermi level are averaged over about 0.1 eV, so beside a steep edge they take in its tail.", "The rest of the states lies in shells that aren't named, such as most elements' outer s, or in no orbital, as between the atoms. Most metals' empty p shells aren't projected on, so their neighbours' counts and shares take in part of that weight.", "The empty d shells of Ba and Ca are projected on for the shares, and not for the counts.", "The d shells of Ba and Ca are wide enough to take in part of the neighbours' states, so their weight at the Fermi level can be too high.", "These states are calculated without spin–orbit coupling, which would split Ba 5p, Sb 5p and Sn 5p."], "values": {"filled_shells": {"Ba 5p": {"electrons_per_atom": 6.0, "centre_eV": -14.58, "lower_mark_eV": -14.7, "upper_mark_eV": -14.4}, "Sn 5s": {"electrons_per_atom": 1.7, "centre_eV": -7.28, "lower_mark_eV": -10.9, "upper_mark_eV": -1.3}, "Sn 5p": {"electrons_per_atom": 2.5, "centre_eV": null, "lower_mark_eV": null, "upper_mark_eV": -1.4}, "Sb 5s": {"electrons_per_atom": 1.7, "centre_eV": -9.5, "lower_mark_eV": -10.9, "upper_mark_eV": -5.2}, "Sb 5p": {"electrons_per_atom": 4.0, "centre_eV": -2.78, "lower_mark_eV": -5.7, "upper_mark_eV": -1.2}}, "states_at_the_fermi_level_per_eV_per_atom": 0.3, "mean_states_per_eV_per_atom_in_ranges_from_the_fermi_level": {"−1.5 to 0 eV": 0.27, "−0.3 to 0 eV": 0.22, "0 to 0.3 eV": 0.4, "0 to 1.5 eV": 0.64}, "shares_at_the_fermi_level_percent": {"Sb 5p": 35, "Ba 5d": 23, "Sn 5p": 14, "Sn 5s": 12, "Ca 3d": 5, "Sb 5s": 4, "the rest": 7}, "states_at_the_fermi_level_per_eV_per_atom_of_its_element": {"Ba 5d": 0.31, "Ca 3d": 0.15, "Sn 5s": 0.16, "Sn 5p": 0.19, "Sb 5s": 0.025, "Sb 5p": 0.24}}, "structure": {"cell": {"a": 16.327, "b": 5.366, "c": 7.294, "beta": 107.86}, "sites": [["Ba", "4i", 0.1373, 0, 0.6048], ["Ca", "2a", 0, 0, 0], ["Sn", "4i", 0.3409, 0, 0.9741], ["Sb", "4i", 0.2069, 0, 0.1929], ["Sb", "4i", 0.4963, 0, 0.7124]], "relaxed_in": "r²SCAN+rVV10", "starting_structure": "a calculated one from the Alexandria database"}, "ground_state": {"method": "r²SCAN+rVV10", "program": "our DFT code", "energy_above_hull_meV_per_atom": 56, "magnetic_order": "none"}, "notes_on_the_results": {"notes": ["Part of Sn 5p lies far down, among the s bands, which pull its lower mark down to −9.9 eV, and can pull its centre too, which comes out at −4.05 eV, so neither is given as a value.", "Within 1.5 eV of the Fermi level the density of states, per eV and atom and averaged over about 0.1 eV, is highest (0.89) at the upper end of that range. Within 1.5 eV of the Fermi level it is lowest (0.20) at −0.80 eV."]}, "run_times": {"this_property": ["Our DFT code, r²SCAN+rVV10 single point with density of states, 2 runs (9 atoms, 245 k-points, 1,690-point k-mesh for the density of states): 65 to 71 s each on 16 vCPUs (AMD EPYC).", "Of these, the runs added for the analysis of the shells (methods run: r²SCAN+rVV10) used 17 vCPU-minutes.", "Of these, the runs added for the analysis of the Fermi level (methods run: r²SCAN+rVV10) used 19 vCPU-minutes.", "A calculation may also rest on runs that weren't added for it."]}}